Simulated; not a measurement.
{"formula": "Mn4O(PO4)2", "space_group": "P2_1/c", "property": "Bader charges", "method": {"name": "r²SCAN+U (U = 1.7 eV on Mn), with Bader's analysis of the density", "program": "our DFT code", "known_error": "In our tests on over 100 crystals, our DFT code's and VASP's mean charges of an element differed by 0.01 e in the median, and by about 0.3 e at most, in perchlorates, where our DFT code's match a calculation with all the electrons."}, "notes": ["Sites are numbered by element in the order of the structure's list, and are given only where an element's atoms differ by 0.05 e or more.", "A Bader charge is not an oxidation state: in a salt it's usually smaller, and in an alloy it also counts how the atoms share the space.", "Our own script averages the atoms' charges, and gives any maximum of the density on a bond between two like atoms of a non-metal or metalloid to those atoms.", "The remaining notes are on the crystal's structure and ground state.", "In our tests on oxides of divalent Mn or Ni, the gap in r²SCAN with a U was mostly too narrow, by up to 1.8 eV.", "r²SCAN+U can choose the wrong magnetic order, or give one to a crystal that really has none."], "structure": {"cell": {"a": 6.669, "b": 11.528, "c": 9.533, "beta": 103.39}, "sites": [["Mn", "4e", 0.029, 0.1311, 0.3203], ["Mn", "4e", 0.266, 0.1175, 0.7463], ["Mn", "4e", 0.3151, 0.6034, 0.4626], ["Mn", "4e", 0.4578, 0.6036, 0.118], ["P", "4e", 0.2063, 0.1732, 0.0741], ["P", "4e", 0.2594, 0.6301, 0.8111], ["O", "4e", 0.0075, 0.1111, 0.0819], ["O", "4e", 0.0404, 0.6694, 0.7419], ["O", "4e", 0.1752, 0.2023, 0.5152], ["O", "4e", 0.2556, 0.5587, 0.2328], ["O", "4e", 0.2688, 0.5089, 0.8868], ["O", "4e", 0.3202, 0.1929, 0.235], ["O", "4e", 0.3359, 0.0984, 0.9926], ["O", "4e", 0.3586, 0.7127, 0.9368], ["O", "4e", 0.3904, 0.6241, 0.6978]], "relaxed_in": "r²SCAN+U (U = 1.7 eV on Mn)", "starting_structure": "a calculated one from the Materials Project"}, "values": {"mean_charges_e": {"Mn": 1.56, "P": 3.87, "O": -1.55}, "charges_of_unlike_sites_e": {"Mn1": 1.56, "Mn2": 1.56, "Mn3": 1.6, "Mn4": 1.53, "O1": -1.56, "O2": -1.58, "O3": -1.56, "O4": -1.42, "O5": -1.58, "O6": -1.57, "O7": -1.58, "O8": -1.56, "O9": -1.58}, "mean_basin_volumes_Å3": {"Mn": 10.9, "P": 2.8, "O": 14.3}}, "ground_state": {"method": "r²SCAN+U", "program": "our DFT code", "energy_above_hull_meV_per_atom": 0, "magnetic_order": "antiferromagnetic"}, "run_times": {"this_property": ["Our DFT code, r²SCAN+U single point with Bader charges (60 atoms, 60 k-points, spin-polarised): 6.2 min on 16 vCPUs (Intel Xeon)."]}}